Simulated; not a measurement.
{"formula": "CaSn(BO3)2", "space_group": "R-3", "property": "point defect", "of": {"defect": "Li on Ca's site"}, "method": {"name": "r²SCAN supercell at one k-point, searched from several starting structures in PBEsol, corrected for its size, and set against HSE06's band edges", "program": "VASP 6.6.1, with our DFT code for the band edges and the permittivity, and pydefect 0.10.1 for the correction", "known_error": "Twenty-four acceptors' levels were 0.26 eV from measured ones on average, and mostly too deep, and localised holes were up to 0.8 eV too deep; formation energies were 0.5 eV off for Schottky and Frenkel pairs, nearly all in halides, and a like calculation of neutral oxygen vacancies was 0.8 eV off."}, "notes": ["Charges from +1 to −1 were calculated, in a supercell of 80 atoms whose images lie 9.7 Å apart. There, at one mean-value k-point, away from Γ, VASP relaxed nine defect structures with PBEsol, and then, with r²SCAN, the best at each charge that the defect held. A relaxation stops, often at its first step in the second functional, once it is predicted to gain under 4 meV more in the first or 8 meV in the second, and that gain is counted. One that runs out of steps may have up to 50 meV left. The size correction (after Kumagai and Oba) uses a static permittivity of 7.6 to 9.0 by axis.", "The remaining notes are on the crystal's structure and ground state.", "The gap in r²SCAN is typically 20 to 30% too narrow, by our tests."], "caution": "Some of these results are doubtful; see the notes after them.", "structure": {"cell": {"a": 4.868, "c": 16.104}, "sites": [["Ca", "3a", 0, 0, 0], ["Sn", "3b", 0, 0, 0.5], ["B", "6c", 0, 0, 0.2396], ["O", "18f", 0.0292, 0.7331, 0.2419]], "relaxed_in": "r²SCAN", "starting_structure": "a measured one from the Crystallography Open Database"}, "values": {"host_band_gap_eV": 5.88, "stable_charges": [0, -1], "further_charges_may_be_stable": true, "transition_levels": [{"charges": "0/-1", "above_valence_band_eV": 1.54, "below_conduction_band_eV": 4.34, "kind": "hole localised at the defect"}], "formation_energy_with_fermi_level_at_valence_band_top_eV": {"0": 2.09, "-1": 3.62}, "formation_energy_with_fermi_level_in_mid_gap_eV": 0.68, "growth_for_these_energies": {"favours_the_defect": "most", "chemical_potentials_from_elements_at_0_K_eV": {"Li": -3.12, "Ca": -6.44}, "in_equilibrium_with": ["O₂ gas at 1000 K and 1 bar", "solid SnO₂ from the Materials Project", "solid LiBO₂ from the Materials Project", "solid Li₃B₇O₁₂ from the Materials Project"]}, "unpaired_electrons": {"0": 1, "-1": 0}, "capture_of_a_carrier": {"charge_before": 0, "captures": "electron", "zero_phonon_line_eV": 4.34, "relaxation_energy_eV": 1.37, "mean_phonon_energy_meV": 83, "huang_rhys_factor": 16.6, "classical_barrier_to_nonradiative_capture_eV": 1.61, "emission_peak_if_radiative_eV": 2.97, "emission_width_at_300_K_eV": 0.83}}, "ground_state": {"method": "r²SCAN", "program": "our DFT code", "energy_above_hull_meV_per_atom": 0, "magnetic_order": "none"}, "notes_on_the_results": {"notes": ["Aligned by the mean electrostatic potential, HSE06's valence-band top lies 0.85 eV below r²SCAN's, and its conduction-band bottom 0.27 eV above r²SCAN's, whose gap is 4.75 eV with the supercell's settings. These values leave out spin–orbit coupling, which hardly changes the ground state's gap. Unless it is said below, a deep level stays put while those edges move, so its depth changes by that edge's shift.", "At the level (0/−1) the hole is localised on a single O (one with 1 B, 1 Li and 1 Sn neighbours). Its energy is taken from the orbital that it empties, in the distorted cell with that orbital filled, since r²SCAN would spread it out, and moves with the valence-band top from r²SCAN to HSE06. It isn't known whether the defect can turn positive, since no starting structure put a second hole into the first one's distortion.", "At a charge of −1, it has 6 O at 2.34 Å, where Ca had 6 O at 2.37 Å. At a charge of 0 the defect has the localised hole. 69% of its orbital is on one O, with 16% on another O nearby. The first O's bond to B, of 1.37 Å, lengthens by 0.02 Å, its bond to Sn, of 2.04 Å, lengthens by 0.14 Å, and its bond to Li, of 2.33 Å, lengthens by 0.59 Å. The O moves 0.26 Å relative to those neighbours.", "At a charge of 0 the defect can capture an electron from the conduction-band bottom, which frees 4.34 eV. The atoms then move, by 3.0 amu^½ Å in mass-weighted distance, and give 1.37 eV to phonons, so the emission peaks at 2.97 eV. Of that relaxation, 0.39 eV is the correction for the cell's size, mostly for the ions' polarisation beyond it. The motion and its forces are only those within the cell. By the forces that set off that motion, the phonons' mean energy is 83 meV, and so the Huang–Rhys factor is 17. That makes the band 0.79 eV wide at half its height in the cold, and 0.83 eV at 300 K. The two states' parabolas cross 1.6 eV up, which is the classical barrier to capture without light. Any error in HSE06's gap passes into these energies. Stiff modes rule the phonons' mean energy, so the Huang–Rhys factor is a lower bound. The electron is taken from its band's edge, though by this method it first traps itself in this crystal, by 0.70 eV, which would lower the zero-phonon line by as much. In our tests in GaN, this method's emission peaks were 0.15 to 0.9 eV too low.", "By this method a hole also traps itself in the perfect crystal, by 0.75 eV, so no more than the rest of its depth binds it to the defect.", "With the Fermi level at the valence-band top, the formation energy is 3.39 eV at a charge of +1. By these runs that charge is never stable, and in a larger cell the defect may not keep it.", "O₂ is taken as no richer than at 1000 K and 1 bar, and all else is at 0 K. With the Fermi level less than 2.26 eV below the conduction-band bottom its energy is below zero, so it would form until it had pushed the Fermi level back.", "Only the nearest neighbours are listed, so longer bonds may be left out. HSE06 often makes so wide a gap too narrow, by a few tenths of an eV or, in the widest, by over 2 eV, so levels may lie further from one edge or both than is given, and one just inside the true gap may be missed. The edges' error also passes into the formation energies of charged states, and of those with a shallow or localised carrier."]}, "run_times": {"this_property": ["Our DFT code, r²SCAN single point (10 atoms, 98 k-points): 6 s on 4 vCPUs (AMD EPYC).", "Our DFT code, HSE06 single point (10 atoms, 4×4×4 k-mesh): 11 s on 16 vCPUs (AMD EPYC).", "Our DFT code, r²SCAN single point with band energies (10 atoms, 196 k-points, bands at 4 k-points): 8 s on 4 vCPUs (AMD EPYC).", "Our DFT code, r²SCAN DFPT Γ-point phonons, permittivity and Born charges with their ground state (10 atoms, 98 k-points, further k-points of its own for the field's response): 12 s on 16 vCPUs (AMD EPYC).", "pydefect, finite-size charge corrections, 11 runs: 2 to 4 s each on 4 vCPUs (Intel Xeon), summing to 33 s.", "Its runs, timed or not, include those on the perfect crystal, and any on an element, but not those behind its hull of competing phases."]}}